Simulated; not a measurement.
{"formula": "Cs5(AsO4)F2", "space_group": "Amm2", "property": "effective masses", "method": {"name": "r²SCAN+rVV10 without spin–orbit coupling or phonons, as the bare bands' conductivity masses, averaged over each edge's carriers at 300 K", "program": "The DFT code and BoltzTraP2 26.3.1", "known_error": "We have no test on bands as narrow as its holes', whose masses depend strongly on the functional, and whose real carriers often hop as small polarons, while in our tests the electrons' masses of 12 semiconductors were 8% off HSE06's."}, "notes": ["A carrier's mass is the harmonic mean over directions.", "The distance to the next band is the least at one k-point, among the states within 0.1 eV of the edge.", "Values are capped at 50 mₑ. A heavier mass is only rough, and the interpolation's noise can make it far too light.", "The remaining notes are on the crystal's structure and ground state.", "The gap in r²SCAN+rVV10 is typically 20 to 30% too narrow, by our tests."], "structure": {"cell": {"a": 8.326, "b": 10.36, "c": 6.841}, "sites": [["Cs", "2a", 0, 0, 0], ["Cs", "8f", 0.2679, 0.1806, 0.4929], ["As", "2b", 0.5, 0, 0.9912], ["O", "4c", 0.3333, 0, 0.1355], ["O", "4e", 0.5, 0.1325, 0.8436], ["F", "4d", 0, 0.2353, 0.7474]], "relaxed_in": "r²SCAN+rVV10", "starting_structure": "a calculated one from the Alexandria database"}, "values": {"electron_mass_mₑ": 0.53, "electron_masses_by_direction_mₑ": {"along c": 0.51, "along b": 0.54, "along a": 0.55}, "electron_density_of_states_mass_mₑ": 0.52, "effective_density_of_conduction_states_at_300_K_per_cm3": 9.4e+18, "conduction_bottom_at": "Γ", "distance_to_the_next_conduction_band_eV": 1.12, "hole_mass_mₑ": 3.6, "hole_masses_by_direction_mₑ": {"along a": 1.2, "along b": 48, "along c": "over 50"}, "hole_density_of_states_mass_mₑ": 10, "effective_density_of_valence_states_at_300_K_per_cm3": 8.1e+20, "valence_top_at": "Γ", "distance_to_the_next_valence_band_eV": 0.01}, "ground_state": {"method": "r²SCAN+rVV10", "program": "dft", "energy_above_hull_meV_per_atom": 49, "magnetic_order": "none"}, "notes_on_the_results": {"notes": ["Holes, whose edge lies at Γ: 1.25 mₑ along a, 48.0 along b and 110 along c, with a harmonic mean of 3.63. Their density-of-states mass, with all bands and valleys, is 10.1 mₑ. At the edge's own wavevector, the next band lies 0.10 eV lower. Among the states within 0.1 eV of the edge, that vertical distance falls to about 0.01 eV."]}, "run_times": {"this_property": ["r²SCAN+rVV10 single point with band energies, 5 runs (12 atoms, 45 k-points): from 16 s (bands at 42 k-points) to 46 s (bands at 251 k-points) on 16 vCPUs (Intel Xeon), summing to 2.6 min.", "BoltzTraP2, band interpolation and Boltzmann transport (12 atoms, 4 bands, 497 irreducible k-points): 4 s on 4 vCPUs (AMD EPYC).", "Together these used 42 vCPU-minutes."]}}